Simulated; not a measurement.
{"formula": "ScPd8Sb2", "space_group": "Immm", "property": "Mössbauer parameters", "of": {"nucleus": "121Sb"}, "method": {"name": "r²SCAN", "program": "dft", "known_error": "In our tests its isomer shifts missed 16 measured ones by 0.5 mm/s on average, and its quadrupole couplings missed 83 measured ones of various elements, three of them Sb's, by 10% in the median."}, "notes": ["The parameters are for atoms at rest. Velocities are for the γ ray of 37.13 keV. The coupling is eQVzz, for the ground level's tabulated quadrupole moment Q of −543 mb (Stone, IAEA, INDC(NDS)-0833, 2021).", "The isomer shift is against InSb, from the density at the nucleus by a straight line that is fitted to the measured shifts of 16 sites. In our tests that line put InSb itself at +0.47 mm/s, and not at zero. How well it ranks similar crystals hasn't been tested.", "Spin–orbit coupling is left out, which can move the gradients at and beside Sb. In our tests it moved some heavy elements' by next to nothing, and Bi's in Bi₂Se₃ by over half."], "structure": {"cell": {"a": 4.036, "b": 7.436, "c": 12.338}, "sites": [["Sc", "2a", 0, 0, 0], ["Pd", "4h", 0, 0.2171, 0.5], ["Pd", "4j", 0.5, 0, 0.1488], ["Pd", "8l", 0, 0.2645, 0.1651], ["Sb", "4i", 0, 0, 0.3255]], "relaxed_in": "r²SCAN", "starting_structure": "a calculated one from the Alexandria database"}, "values": {"sites": {"Sb": {"isomer_shift_mm_per_s": 1.64, "quadrupole_coupling_mm_per_s": -1.82, "Vzz_1e21_V_per_m2": 4.15, "asymmetry": 0.68, "Vzz_axis": "along c"}}}, "ground_state": {"method": "r²SCAN", "program": "dft", "energy_above_hull_meV_per_atom": 30, "magnetic_order": "none"}, "notes_on_the_results": {"notes": ["By Löwdin's projections, Sb's valence shell holds 1.55 s and 3.34 p electrons, of which the p orbital along the axis of Vzz holds 1.10 electrons, and the two across it 1.12 each on average. These counts move charge from anions to cations, so they compare only between sites with like neighbours, and to about 0.03 electron. In our tests an imbalance of under 0.2 electron followed the gradient poorly. In a few test crystals an s electron was worth about −19 mm/s of shift, and a p electron +1."]}, "run_times": {"this_property": ["r²SCAN single point with electric field gradients (11 atoms, 1,080 k-points): 18 s on 16 vCPUs (AMD EPYC).", "r²SCAN single point with electric field gradients (11 atoms, 480 k-points): 35 s on 4 vCPUs (AMD EPYC).", "r²SCAN single point (11 atoms, 480 k-points): 53 s on 4 vCPUs (AMD EPYC).", "Together these used 11 vCPU-minutes."]}}